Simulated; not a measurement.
{"formula": "Sc2HfCo2", "space_group": "Cmmm", "property": "plasma frequency and Fermi velocity", "method": {"name": "r²SCAN", "program": "The DFT code and BoltzTraP2 26.3.1", "known_error": "In our tests on 28 metals, its plasma frequencies missed the measured ones by 13% in the median and were mostly too high, most of all in the magnets Fe and FeSn, at 1.7 and 2.6 times the measured."}, "notes": ["BoltzTraP2 interpolated the bands from 543 irreducible k-points. The sums over the Fermi surface are at 300 K, without spin–orbit coupling. The plasma frequency is Drude's, unscreened. All electrons are taken to have one mean free path λ, which isn't calculated. Correlations that make electrons heavier are left out.", "These are the figures of the magnetic order that is given, and can change much with that order.", "The remaining notes are on the crystal's structure and ground state.", "r²SCAN puts the magnetic metals Cr, Fe and Co too low in energy beside many of their compounds, so one that has been made can seem unstable, most of all where that element is among its competing phases.", "r²SCAN can give a metal moments that are too large, or that the real one lacks, and can choose the wrong order."], "structure": {"cell": {"a": 3.148, "b": 18.782, "c": 3.102}, "sites": [["Sc", "4i", 0, 0.1677, 0], ["Hf", "2a", 0, 0, 0], ["Co", "4j", 0, 0.4169, 0.5]], "relaxed_in": "r²SCAN", "starting_structure": "a calculated one from the Alexandria database"}, "values": {"plasma_frequency_eV": 2.64, "rms_fermi_velocity_1e5_m_per_s": 3.09, "resistivity_times_mean_free_path_1e-16_ohm_m2": 25.3, "lowest_plasma_frequency_eV": 1.28, "highest_plasma_frequency_eV": 3.39, "resistivity_times_mean_free_path_along_best_axis_1e-16_ohm_m2": 16.3, "resistivity_times_mean_free_path_along_worst_axis_1e-16_ohm_m2": 83.2}, "ground_state": {"method": "r²SCAN", "program": "dft", "energy_above_hull_meV_per_atom": 68, "magnetic_order": "antiferromagnetic"}, "notes_on_the_results": {"notes": ["The plasma frequency is 3.39 eV along a, 2.79 along c and 1.28 along b, with a root mean square of 2.64. On their own k-mesh, these sums have 0.51 states per eV and atom at the Fermi level.", "The resistivity times λ is 16.3 × 10⁻¹⁶ Ω m² along a, 22.3 along c and 83.2 along b, with a harmonic mean of 25.3."]}, "run_times": {"this_property": ["r²SCAN single point with band energies, 5 runs (10 atoms, 480 k-points, spin-polarised): from 34 s (bands at 94 k-points) to 64 s (bands at 543 k-points) on 16 vCPUs, summing to 4.0 min.", "BoltzTraP2, band interpolation and Boltzmann transport, 3 runs (10 atoms, 12 bands): from 4 s (94 irreducible k-points) to 5 s (543 irreducible k-points) on 4 vCPUs (AMD EPYC), summing to 13 s.", "Together these used 64 vCPU-minutes."]}}